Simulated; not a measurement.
{"formula": "Li2Pu2Br7", "space_group": "P-1", "property": "refractive index and optical absorption", "method": {"name": "r²SCAN+rVV10 by independent particles, moved to HSE06's gap, without excitons, local fields, phonons or spin–orbit coupling", "program": "dft", "known_error": "We have no test on magnets, and in our tests on 54 other crystals with direct gaps over 1.2 eV, it missed the refractive index measured below the gap by 3% on average."}, "notes": ["Spin–orbit coupling, which is left out, splits a partly filled f shell, and may change the gap and this spectrum markedly.", "The onsets share the error of HSE06's gap. We have no test on such magnets, and in our tests on four magnetic dioxides of actinides HSE06 missed the measured gap by 0.3 eV on average.", "Coordinates of k are in the reciprocal axes of the conventional cell.", "The remaining notes are on the crystal's structure and ground state.", "A partly filled 5f shell has several states in r²SCAN, and a calculation can end in one that is up to 0.1 eV per atom above the lowest, with another gap and another ranking of the magnetic orders. An order of the 5f electrons can distort a crystal far more here than it really does: in our tests it strained a cubic one by 3.5%. In our tests, r²SCAN put plutonium's dihalides, Pu₂Cl₅ and Pu₂Br₅ 50 to 150 meV per atom below mixtures of the metal and the trihalide. That is doubtful, since a study of the phase diagram of Pu and PuCl₃ found no lower chloride (Los Alamos report LADC-5728).", "r²SCAN puts the filled 5f levels of plutonium too high and the empty ones too low, so the real gap may be much wider than r²SCAN's, as it was by 1.5 to 2 eV in our tests of three dioxides.", "r²SCAN+rVV10 can choose the wrong magnetic order, or give one to a crystal that really has none."], "caution": "Some of these results are doubtful; see the notes after them.", "values": {"refractive_index_at_long_wavelengths": 2.06, "electronic_permittivity": 4.24, "refractive_index_at_589_nm": 1.7, "refractive_index_at_589_nm_by_polarisation": {"at 31° from a": 1.6, "at 41° from b": 1.72, "at 49° from b": 1.76}, "birefringence_at_long_wavelengths": 0.945, "birefringence_at_589_nm": 0.159, "abbe_number": null, "onset_of_direct_absorption_at_1_per_μm_eV": 0.7, "onset_above_band_gap_eV": 0.01, "onset_of_direct_absorption_at_10_per_μm_eV": 0.7, "direct_absorption_at_589_nm_per_μm": 0.43, "efficiency_of_an_ideal_solar_cell_0.5_μm_thick_by_direct_absorption_percent": 13.1}, "structure": {"cell": {"a": 7.294, "b": 7.402, "c": 10.837, "alpha": 100.08, "beta": 97.1, "gamma": 119.1}, "sites": [["Li", "2i", 0.1747, 0.1559, 0.2172], ["Pu", "2i", 0.3285, 0.6696, 0.4977], ["Br", "1a", 0, 0, 0], ["Br", "2i", 0.0521, 0.7488, 0.6424], ["Br", "2i", 0.2904, 0.9282, 0.3328], ["Br", "2i", 0.4592, 0.4745, 0.6775]], "relaxed_in": "r²SCAN+rVV10", "starting_structure": "a calculated one from the Alexandria database"}, "ground_state": {"method": "r²SCAN+rVV10", "program": "dft", "energy_above_hull_meV_per_atom": 139, "magnetic_order": "ferromagnetic", "kind_of_order_is_decided_in_this_method": false}, "notes_on_the_results": {"notes": ["Every transition is moved up by 0.38 eV, which makes the least direct gap 0.70 eV, as in HSE06. That is also its band gap, to within 0.02 eV.", "The transition across r²SCAN+rVV10's least direct gap, at the zone-boundary point k = (0.5, 0, −0.5), is weak: its Kane energy 2|p|²/m is 0.06 eV, as a mean over polarisations. No transition at that point up to 3.0 eV higher has a mean Kane energy of 1 eV. But absorption is strong just above that gap, so the transition across the least direct gap doesn't describe the edge.", "Some polarisation reaches 1 per μm at 0.70 eV, and at 2.28 eV all of them do, a spread of 1.57 eV. The first polarisation lies at 32° from a and the last at 20° from c, 86° apart. In between, the strongest absorption falls back to 0.12 per μm, at 1.05 eV.", "Up to 8 eV, the mean ε₂, smoothed by 0.1 eV, has peaks of 0.22 at 1.3 eV and 0.79 at 3.0 eV.", "Light of 589 nm lies above the direct gap, so the index there is the real part of a complex one, which we haven't tested and which can change fast with the wavelength. The mean index rises by 0.0080 from 656 to 486 nm, for an Abbe number of 87.7, which doesn't count, since the crystal absorbs at or near those wavelengths.", "Sunlight (AM1.5G) offers 60.8 mA/cm² above the band gap of 0.69 eV, of which a film 500 nm thick on a mirror, with no reflection at its front, absorbs 35.3. With only the radiative loss of a perfect absorber with that gap, a film's efficiency would be 13.1%. That is as uncertain as the absorption near the edge.", "The shift exceeds the gap that it corrects, so the strength of the absorption near the edge is uncertain. Where that absorption is strong, the index is uncertain too, even at long wavelengths. In a magnet one shift for all transitions is crude, and those within an ion's own shell, which colour many such crystals, are missing. With Pu, spin–orbit coupling could lower the edge by anything from almost nothing to about 1.2 eV, and no value from this spectrum is corrected for that. If p, d or f levels of Pu form a band edge, spin–orbit coupling mixes them, which can brighten a weak or forbidden transition, though not one that parity forbids, and can shrink the spread between polarisations. r²SCAN+rVV10 misplaces the f levels of Pu, so the transitions from or to them are unreliable.", "The remaining notes are on the crystal's structure and ground state.", "The crystal's relaxation began in space group C2/m with 11 atoms in the primitive cell, and didn't keep that symmetry.", "The ground state's moments on plutonium are the spins alone, without the orbital moments that spin–orbit coupling brings. The real moments on plutonium, and their order, may be quite different, or they may vanish.", "The magnetic order is undecided, since an order that lay near or below parallel spins in rougher runs has no final run on this structure."]}, "run_times": {"this_property": ["HSE06 single point with band energies, 3 runs (11 atoms, 18 k-points, bands at 7 k-points, spin-polarised): 8.1 to 33 min each on 16 vCPUs, summing to 66 min.", "PBEsol+U single point, 2 runs (11 atoms, 8 k-points, spin-polarised): 10 to 19 s each on 4 vCPUs (AMD EPYC).", "PBEsol+U search for the lowest filling of the orbitals (11 atoms, 8 k-points, spin-polarised, light settings): 95 s on 4 vCPUs (AMD EPYC).", "r²SCAN+rVV10 single point with independent-particle optics, 2 runs (11 atoms, 75 k-points, spin-polarised): 18 min (1 k-point for the optics, 41 empty bands) and 46 min (105 empty bands, k·p interpolation between the k-points) on 16 vCPUs (Intel Xeon).", "Together these used 35 vCPU-hours."]}}